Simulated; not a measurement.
{"formula": "Sr3Si2As4", "space_group": "C2/c", "property": "Seebeck coefficient against doping and temperature", "of": {"carriers": "electrons"}, "method": {"name": "Boltzmann equation at a constant relaxation time, on HSE06's bands with spin–orbit coupling, as our own script fitted them to its levels and r²SCAN's", "program": "The DFT code and BoltzTraP2 26.3.1", "known_error": "In our only tests with gaps over 1 eV in r²SCAN, on three oxides and TiCoSb, whose gaps reach 2.2 eV, it fell short of all 14 measured coefficients, typically by a third. Our checks add no k-points between the lines that a note describes, so a value can occasionally be off by several times what they show, above all where many bands cross near an edge, as in a supercell."}, "notes": ["Each mass is that of one parabolic band with as many electrons and the same conductivity or Seebeck coefficient.", "The values without an axis are for grains of all orientations side by side. In so low a symmetry the axes are the conductivity's principal ones, which are found anew at each doping and temperature.", "While one sign of carrier conducts, the coefficient depends on how the relaxation time changes with energy, and not on its length. The second set of values has scattering in proportion to the density of states, which in doped crystals missed measurements by more, nearly always falling short, and sometimes had the wrong sign.", "Doping only moves the Fermi level in the static crystal's bands, which is crude at 10²¹ per cm³. Phonon drag and polarons are left out, and whether the crystal can be so doped or so heated isn't calculated.", "The remaining notes are on the crystal's structure and ground state.", "The gap in r²SCAN+rVV10 is typically 20 to 30% too narrow, by our tests."], "values": {"net_doping_per_cm3": [1e+18, 1e+19, 1e+20, 1e+21], "seebeck_coefficient_microvolt_per_K": {"300 K": [-434, -242, -99, -34], "600 K": [-552, -356, -185, -62], "900 K": [-623, -426, -240, -84]}, "seebeck_coefficient_with_scattering_by_density_of_states_microvolt_per_K": {"300 K": [-382, -192, -36, -16], "600 K": [-468, -272, -94, -30], "900 K": [-529, -332, -148, -47]}, "seebeck_coefficient_by_axis_microvolt_per_K": {"best conducting": {"300 K": [-434, -242, -94, -22], "600 K": [-541, -346, -171, -46], "900 K": [-606, -409, -221, -67]}, "second": {"300 K": [-434, -242, -97, -42], "600 K": [-550, -355, -186, -73], "900 K": [-628, -431, -248, -96]}, "third": {"300 K": [-444, -255, -158, -49], "600 K": [-637, -442, -264, -79], "900 K": [-695, -497, -299, -96]}}, "conductivity_over_relaxation_time_1e18_per_ohm_m_s": {"300 K": [0.069, 0.69, 6.5, 47], "600 K": [0.064, 0.63, 6.0, 44], "900 K": [0.056, 0.56, 5.4, 41]}, "conductivity_over_relaxation_time_by_axis_1e18_per_ohm_m_s": {"best conducting": {"300 K": [0.12, 1.2, 11, 60], "600 K": [0.11, 1.1, 9.8, 56], "900 K": [0.089, 0.88, 8.2, 51]}, "second": {"300 K": [0.076, 0.76, 7.2, 58], "600 K": [0.07, 0.69, 6.6, 54], "900 K": [0.062, 0.62, 6.0, 51]}, "third": {"300 K": [0.01, 0.1, 1.1, 22], "600 K": [0.014, 0.14, 1.6, 21], "900 K": [0.018, 0.18, 1.9, 20]}}, "undoped_seebeck_coefficient_microvolt_per_K": {"900 K": -466}, "undoped_seebeck_coefficient_with_scattering_by_density_of_states_microvolt_per_K": {"900 K": -648}, "undoped_seebeck_coefficient_by_axis_microvolt_per_K": {"best conducting": {"900 K": -801}, "second": {"900 K": -370}, "third": {"900 K": 84}}, "undoped_conductivity_over_relaxation_time_1e18_per_ohm_m_s": {"900 K": 0.00092}, "undoped_conductivity_over_relaxation_time_by_axis_1e18_per_ohm_m_s": {"best conducting": {"900 K": 0.0012}, "second": {"900 K": 0.001}, "third": {"900 K": 0.00053}}, "undoped_carriers_of_each_sign_per_cm3": {"900 K": 1.2e+16}, "fermi_level_above_the_conduction_band_bottom_eV": {"300 K": [-0.06, 0.0, 0.11, 0.33], "600 K": [-0.19, -0.07, 0.08, 0.33], "900 K": [-0.35, -0.17, 0.03, 0.31]}, "conductivity_mass_in_electron_masses": {"300 K": [0.41, 0.41, 0.43, 0.6], "600 K": [0.44, 0.45, 0.47, 0.64], "900 K": [0.5, 0.5, 0.52, 0.69]}, "seebeck_mass_in_electron_masses": {"300 K": [0.63, 0.64, 0.76, 1.2], "600 K": [0.78, 0.8, 0.91, 1.1], "900 K": [0.91, 0.92, 0.97, 0.98]}, "highest_power_factor_over_relaxation_time_1e10_W_per_m_K2_s": {"300 K": 9.1, "600 K": 26, "900 K": 40}, "doping_at_that_power_factor_per_cm3": {"300 K": 4e+20, "600 K": 4e+20, "900 K": 4e+20}, "seebeck_coefficient_at_that_power_factor_microvolt_per_K": {"300 K": -67, "600 K": -117, "900 K": -150}, "with_a_coefficient_of_at_least_100_microvolt_per_K": {"highest_power_factor_over_relaxation_time_1e10_W_per_m_K2_s": {"300 K": 6.3}, "doping_at_that_power_factor_per_cm3": {"300 K": 1e+20}, "seebeck_coefficient_at_that_power_factor_microvolt_per_K": {"300 K": -100}}, "gap_of_these_bands_eV": 1.47}, "structure": {"cell": {"a": 9.197, "b": 16.824, "c": 7.373, "beta": 122.49}, "sites": [["Sr", "4e", 0, 0.0582, 0.25], ["Sr", "4e", 0, 0.5655, 0.25], ["Sr", "4e", 0, 0.8136, 0.25], ["Si", "8f", 0.1514, 0.3209, 0.3441], ["As", "8f", 0.245, 0.4334, 0.2523], ["As", "8f", 0.2467, 0.1968, 0.2816]], "relaxed_in": "r²SCAN+rVV10", "starting_structure": "a measured one from the Crystallography Open Database"}, "ground_state": {"method": "r²SCAN+rVV10", "program": "dft", "energy_above_hull_meV_per_atom": 0, "magnetic_order": "none"}, "notes_on_the_results": {"notes": ["The bands are r²SCAN's, corrected by a fit to HSE06's own levels at 35 k-points. Near the edges the fit misses a point that is left out of it by about 2 meV, on average.", "The bands have a gap of 1.47 eV, against a gap of 1.18 eV in r²SCAN with spin–orbit coupling.", "Within 0.3 eV of their bottom, the conduction bands have minima at Γ (one valley) and at a point near k = (0.18, 0.98, −0.5) (2 valleys, 0.15 eV higher). Here k is in the reciprocal axes of the conventional cell. Valleys with a barrier of under 15 meV between them count as one. Where two bands cross, the interpolation can make the crossing look like a valley.", "The sums count the calculated bands' states within 1.2 eV of the band edges, with BoltzTraP2's limit on the Fermi function's argument (fd._FD_XMAX) set to 60. For the second set, our script finds the mean squared velocity at each energy in bins of 0.005 meV, on up to eight randomly shifted k-meshes.", "BoltzTraP2 interpolated the bands from 903 k-points that symmetry leaves distinct, and misses further points near the edges by about 1 meV. The crystal's lattice planes lie up to 8.4 Å apart, so each k-point near a band edge was put on a line of 12 across the zone, at right angles to those planes. As a check, the sums were repeated with lines of half as many, and with a Fourier series that is smoother from one line to the next, each time with other random shifts. That changes the given tables of Seebeck coefficients and conductivities by 4% or less, with a coefficient's size taken as at least 86 μV/K and at most 500.", "The undoped values hang on the gap, and the coefficient above all on the assumption that electrons and holes have the same relaxation time. At 900 K they hold only for a perfect crystal, since a real one's defects can outnumber so few carriers. At 300 and 600 K so few carriers cross the gap that they aren't given.", "The highest power factor is sought among the dopings of 10¹⁷ to 10²¹ per cm³ that give the coefficient the carriers' own sign, and leave the Fermi level within 0.5 eV of the gap. At 300 K its coefficient is under 100 μV/K in size, so the carriers' own conduction of heat would leave a poor thermoelectric."]}, "run_times": {"this_property": ["r²SCAN single point (18 atoms, 3×3×3 k-mesh): 10 s on 4 vCPUs (AMD EPYC).", "r²SCAN single point (18 atoms, 90 k-points): 10 s on 16 vCPUs (AMD EPYC).", "r²SCAN single point with band energies (18 atoms, 3×3×3 k-mesh, bands at 66 k-points): 15 s on 16 vCPUs (AMD EPYC).", "r²SCAN single point with band energies (18 atoms, 3×3×3 k-mesh, bands at 5 k-points): 11 s on 4 vCPUs (AMD EPYC).", "r²SCAN+SOC single point with band energies, 8 runs (18 atoms, 3×3×3 k-mesh): from 15 s (bands at 5 k-points) to 80 s (bands at 67 k-points) on 16 vCPUs (AMD EPYC), summing to 7.2 min.", "Gaussian-process model of a hybrid's correction to the bands, 3 runs: 2 to 4 s each on 4 vCPUs (AMD EPYC), summing to 8 s.", "HSE06+SOC single point with band energies, 4 runs (18 atoms, 9 k-points, light settings): from 78 s (bands at 6 k-points) to 2.1 min (bands at 9 k-points) on 32 vCPUs (AMD EPYC), summing to 6.7 min.", "r²SCAN+SOC single point with band energies, 8 runs (18 atoms, 3×3×3 k-mesh): from 88 s to 5.6 min (both of those: bands at 71 k-points) on 16 vCPUs (Intel Xeon), summing to 24 min.", "BoltzTraP2, band interpolation and Boltzmann transport, 3 runs (18 atoms, 13 bands): from 7 s to 19 s (both of those: 903 irreducible k-points) on 4 vCPUs (AMD EPYC), summing to 35 s.", "BoltzTraP2, band interpolation and search for valleys (18 atoms, 13 bands, 342 irreducible k-points): 5 s on 4 vCPUs (AMD EPYC).", "Together these used 12 vCPU-hours."]}}